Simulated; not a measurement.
{"formula": "V3Rh2", "space_group": "I4/mmm", "property": "orbital make-up of the electronic states", "method": {"name": "r²SCAN, with Löwdin's projections of the states", "program": "our DFT code", "known_error": "In our tests on 61 crystals, our DFT code and VASP agreed within 0.05 eV on a centre and 1 point on a share nine times in ten, but another choice of orbitals often changes a share by 10 to 60% of itself, and typically moves a centre by 0.1 eV, or by 0.3 for an early metal's d and 0.7 for a metal's p."}, "notes": ["Our DFT code projects the states on free atoms' orbitals, made orthogonal by Löwdin's method, and our own script averages over energy, so counts and shares are approximate.", "A shell's centre is the mean energy of the middle 80% of its filled states, over all its element's atoms, and its marks are the means around their 10% and 90% points. Its count includes its share of the bonds, so a formally empty shell has one too.", "Energies are from the Fermi level, and states are counted down to −12 eV, or −17 for V 3d. A shell may have gaps between its marks, so its centre is a mean and needn't be a level. Weight in a distant band can pull a mark far out, and the centre too.", "Densities of states are of both spins, and are converged to about 5%, except beside narrow peaks and in dips. Those at the Fermi level are averaged over about 0.1 eV, so beside a steep edge they take in its tail.", "The rest of the states lies in shells that aren't named, such as most elements' outer s, or in no orbital, as between the atoms. Most metals' empty p shells aren't projected on, so their neighbours' counts and shares take in part of that weight."], "values": {"filled_shells": {"V 3d": {"electrons_per_atom": 3.9, "centre_eV": -2.01, "lower_mark_eV": -4.1, "upper_mark_eV": -0.4}, "Rh 4d": {"electrons_per_atom": 8.3, "centre_eV": -3.13, "lower_mark_eV": -4.8, "upper_mark_eV": -1.0}}, "states_at_the_fermi_level_per_eV_per_atom": 1.11, "mean_states_per_eV_per_atom_in_ranges_from_the_fermi_level": {"−1.5 to 0 eV": 1.02, "−0.3 to 0 eV": 1.11, "0 to 0.3 eV": 1.05, "0 to 1.5 eV": 0.94}, "shares_at_the_fermi_level_percent": {"V 3d": 55, "Rh 4d": 35, "the rest": 10}, "states_at_the_fermi_level_per_eV_per_atom_of_its_element": {"V 3d": 1.02, "Rh 4d": 0.98}}, "structure": {"cell": {"a": 2.945, "c": 15.566}, "sites": [["V", "2a", 0, 0, 0], ["V", "4e", 0, 0, 0.4039], ["Rh", "4e", 0, 0, 0.1859]], "relaxed_in": "r²SCAN", "starting_structure": "a calculated one from the Open Quantum Materials Database"}, "ground_state": {"method": "r²SCAN", "program": "our DFT code", "energy_above_hull_meV_per_atom": 110, "magnetic_order": "none"}, "notes_on_the_results": {"notes": ["Within 1.5 eV of the Fermi level the density of states, per eV and atom and averaged over about 0.1 eV, is highest (1.56) at the upper end of that range. Within 1.5 eV of the Fermi level it is lowest (0.74) at +0.80 eV."]}, "run_times": {"this_property": ["Our DFT code, r²SCAN single point with density of states (5 atoms, 12×12×12 k-mesh, 23×23×23 k-mesh for the density of states): 41 s on 16 vCPUs (Intel Xeon)."]}}